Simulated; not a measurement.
{"formula": "KIrCl6", "space_group": "F-43m", "property": "orbital make-up of the electronic states", "method": {"name": "r²SCAN+rVV10, with Löwdin's projections of the states", "program": "our DFT code", "known_error": "In our tests on 61 crystals, our DFT code and VASP agreed within 0.05 eV on a centre and 1 point on a share nine times in ten, but another choice of orbitals often changes a share by 10 to 60% of itself, and typically moves a centre by 0.1 eV, or by 0.3 for an early metal's d and 0.7 for a metal's p."}, "notes": ["Our DFT code projects the states on free atoms' orbitals, made orthogonal by Löwdin's method, and our own script averages over energy, so counts and shares are approximate.", "A shell's centre is the mean energy of the middle 80% of its filled states, over all its element's atoms, and its marks are the means around their 10% and 90% points. Its count includes its share of the bonds, so a formally empty shell has one too.", "Energies are from the Fermi level, and states are counted down to −12 eV, or −17 for K 3p and Cl 3p. A shell may have gaps between its marks, so its centre is a mean and needn't be a level. Weight in a distant band can pull a mark far out, and the centre too.", "Densities of states are of both spins, and are converged to about 5%, except beside narrow peaks and in dips. Those at the Fermi level are averaged over about 0.1 eV, so beside a steep edge they take in its tail.", "The empty d shell of K isn't projected on, though those of Ca, Sr and Ba are. So the other atoms' figures take in part of that weight, and can read up to about a fifth higher than they would beside one of those three.", "The rest of the states lies in shells that aren't named, such as most elements' outer s, or in no orbital, as between the atoms. Most metals' empty p shells aren't projected on, so their neighbours' counts and shares take in part of that weight.", "These states are calculated without spin–orbit coupling, which would split Ir 5d.", "The remaining notes are on the crystal's structure and ground state.", "Without a U, r²SCAN+rVV10 can turn an insulating oxide or halide with moments into a metal.", "The magnetic orders were compared without spin–orbit coupling, which is strong on Ir, and can change which is lowest.", "r²SCAN+rVV10 can give a metal moments that are too large, or that the real one lacks, and can choose the wrong order."], "caution": "The crystal's structure or ground state is in some doubt; see the notes after the results.", "structure": {"cell": {"a": 9.533}, "sites": [["K", "4a", 0, 0, 0], ["Ir", "4c", 0.25, 0.25, 0.25], ["Cl", "24g", 0.0087, 0.25, 0.25]], "relaxed_in": "r²SCAN+rVV10", "starting_structure": "a calculated one, made by putting other elements into a structure from the Materials Project or the Crystallography Open Database and relaxing it with the learned potential PET-OMat"}, "values": {"filled_shells": {"K 3p": {"electrons_per_atom": 6.0, "centre_eV": -12.03, "lower_mark_eV": -12.1, "upper_mark_eV": -12.0}, "Ir 5d": {"electrons_per_atom": 6.9, "centre_eV": -3.91, "lower_mark_eV": -5.4, "upper_mark_eV": -0.4}, "Cl 3p": {"electrons_per_atom": 5.3, "centre_eV": -2.28, "lower_mark_eV": -5.0, "upper_mark_eV": -0.7}}, "states_at_the_fermi_level_per_eV_per_atom": 0.63, "mean_states_per_eV_per_atom_in_ranges_from_the_fermi_level": {"−1.5 to 0 eV": 1.14, "−0.3 to 0 eV": 0.4, "0 to 0.3 eV": 0.61, "0 to 1.5 eV": 0.17}, "shares_at_the_fermi_level_percent": {"Ir 5d": 49, "Cl 3p": 49, "the rest": 1}, "states_at_the_fermi_level_per_eV_per_atom_of_its_element": {"Ir 5d": 2.49, "Cl 3p": 0.41}}, "ground_state": {"method": "r²SCAN+rVV10", "program": "our DFT code", "energy_above_hull_meV_per_atom": 44, "magnetic_order": "ferromagnetic"}, "notes_on_the_results": {"notes": ["Within 1.5 eV of the Fermi level the density of states, per eV and atom and averaged over about 0.1 eV, is highest (1.69) at −1.20 eV. It stays above half of that from −2.23 to −0.48 eV, which reaches beyond those 1.5 eV. Within 1.5 eV of the Fermi level it is lowest (0.000) at +1.20 eV.", "The remaining notes are on the crystal's structure and ground state.", "Another structure of this formula, one from Alexandria in space group C2/c, lies 21 meV per atom below the crystal.", "Spin–orbit coupling takes the ground state's density of states at the Fermi level from 0.63 to 0.36 per eV per atom. So large a change may come from a sharp peak, and is then unreliable.", "By the formula's charges, its Ir has four 5d electrons, and in an octahedron spin–orbit coupling usually leaves such an ion with no moment (J = 0). So the real crystal may well have no moments on Ir, and no order of them. In our tests K₂OsBr₆ and Ba₂YIrO₆ kept their moments even with the coupling, though both are really non-magnetic (Warzanowski et al., doi:10.1103/PhysRevB.108.125120, 2023; and Hammerath et al., arXiv:1707.06027, 2017)."]}, "run_times": {"this_property": ["Our DFT code, r²SCAN+rVV10 single point with density of states (8 atoms, 7×7×7 k-mesh, 12×12×12 k-mesh for the density of states, spin-polarised): 28 s on 16 vCPUs (Intel Xeon)."]}}